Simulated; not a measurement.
{"formula": "NaMoO(PO4)", "space_group": "C2/c", "property": "Bader charges", "method": {"name": "r²SCAN+U (U = 2.7 eV on Mo), with Bader's analysis of the density", "program": "our DFT code", "known_error": "In our tests on over 100 crystals, our DFT code's and VASP's mean charges of an element differed by 0.01 e in the median, and by about 0.3 e at most, in perchlorates, where our DFT code's match a calculation with all the electrons."}, "notes": ["Sites are numbered by element in the order of the structure's list, and are given only where an element's atoms differ by 0.05 e or more.", "A Bader charge is not an oxidation state: in a salt it's usually smaller, and in an alloy it also counts how the atoms share the space.", "Our own script averages the atoms' charges, and gives any maximum of the density on a bond between two like atoms of a non-metal or metalloid to those atoms.", "The remaining notes are on the crystal's structure and ground state.", "The gap in r²SCAN+U may be too narrow, but a U on Mo or W can also open a gap in a crystal that is really a metal.", "r²SCAN+U can choose the wrong magnetic order, or give one to a crystal that really has none."], "structure": {"cell": {"a": 6.71, "b": 8.644, "c": 7.256, "beta": 114.96}, "sites": [["Na", "4e", 0, 0.3313, 0.25], ["Mo", "4a", 0, 0, 0], ["P", "4e", 0, 0.6796, 0.25], ["O", "4e", 0, 0.0668, 0.25], ["O", "8f", 0.1021, 0.2201, 0.6357], ["O", "8f", 0.1754, 0.428, 0.9023]], "relaxed_in": "r²SCAN+U (U = 2.7 eV on Mo)", "starting_structure": "a calculated one from the Alexandria database"}, "values": {"mean_charges_e": {"Na": 0.9, "Mo": 2.42, "P": 3.88, "O": -1.44}, "charges_of_unlike_sites_e": {"O1": -1.12, "O2": -1.52, "O3": -1.52}, "mean_basin_volumes_Å3": {"Na": 8.5, "Mo": 10.8, "P": 2.8, "O": 14.7}}, "ground_state": {"method": "r²SCAN+U", "program": "our DFT code", "energy_above_hull_meV_per_atom": 0, "magnetic_order": "antiferromagnetic"}, "run_times": {"this_property": ["Our DFT code, r²SCAN+U single point with Bader charges (32 atoms, 120 k-points, spin-polarised): 67 s on 16 vCPUs (Intel Xeon)."]}}